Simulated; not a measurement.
{"material": "amorphous Ti₆₇Nb₁₇Ga₉Zr₇ oxide", "family": "optical oxide films and glasses", "design": {"base": "Ti", "second": "Nb", "second_percent": 17, "third": "Ga", "third_percent": 9, "fourth": "Zr", "fourth_percent": 7}, "nominal_atomic_percent": {"Ga": 2.96, "Nb": 5.59, "O": 67.11, "Ti": 22.04, "Zr": 2.3}, "method": "The learned potential PET-MAD-S 1.6 cooled 6 melts of about 99 atoms (starting temperature 3000 to 3200 K) at 66 to 71 K/ps, with its pressure corrected to DFT's, to 45% of their starting temperature, and then to 300 K in a few ps. r²SCAN+rVV10 then relaxed each glass's atoms and volume at 0 K. Springs kept the hot anions from pairing. So fast a quench leaves more disorder than a real glass has, and the composition may really crystallise or unmix. VASP then calculated the cells in r²SCAN+rVV10 at one k-point, without spin. A cell counts as relaxed if no force is over 0.15 eV/Å. A learned potential proposes how the ions follow a strain or a field, and directions in which it slides are pinned. That can leave one cell's modulus a fifth too high. The moduli are Voigt's averages, an upper bound. Neighbours are counted within 1.32 times the cation's usual distance to its three nearest anions, and their means are over the cations. The mean bond length averages each kind of bond's median. The formation energy is from the elements' crystals and molecules, whose runs had their own cutoff and k-meshes, with no correction. The electrons' responses are plain r²SCAN's. The spectrum is of independent electrons on a finer mesh, with the empty bands raised by HSE06's shift. Tauc's line is fitted where α is 30,000 to 200,000 per cm, and no gap is given where it ends well below the cells' lowest transitions. The index is at 633 nm, from ε∞ in a finite field, with that spectrum's dispersion.", "check_against_measurements": {"summary": "Against measurements on dense films and bulk glasses of oxides and oxynitrides, this method's mean error, and its root-mean-square error in a change, were: density 1% low and 5% (45 cases); Young's modulus 18% low and 21% (29 cases); index 1% high and 3% (34 cases); dielectric constant κ 3% low and 37% (76 cases); Tauc gap 13% low and 23% (31 cases, and 1 with no value). Over amorphous materials of all sorts, they were 1% high and 2% for 50 bond lengths, and 1% high and 13% for 53 coordination numbers. No formation energy or thermal conductivity was compared.", "properties": {"density": {"bar": "met", "least_change_taken_as_resolved": "12%"}, "Young's modulus": {"bar": "missed, with an error in a change of 21% (23% among films), against a bar of 11% and 64% for predicting no change", "least_change_taken_as_resolved": "26%"}, "refractive index": {"bar": "missed, with an error in a change of 4.1% among films, against a bar of 3.5% and 19% for predicting no change", "least_change_taken_as_resolved": "7%"}, "dielectric constant κ": {"bar": "missed, with an error in a change of 37% (45% among films), against a bar of 15% and 90% for predicting no change", "least_change_taken_as_resolved": "57%"}, "Tauc gap": {"bar": "missed, with an error in a change of 23%, against a bar of 9% and 39% for predicting no change", "least_change_taken_as_resolved": "26%"}, "mean bond length": {"bar": "missed, with an error in a change of 2.7% among films, against a bar of 2% and 22% for predicting no change", "least_change_taken_as_resolved": "4%"}, "mean coordination number": {"bar": "missed, with an error in a change of 13% (15% among films), against a bar of 10% and 69% for predicting no change", "least_change_taken_as_resolved": "17%"}}}, "density_g_per_cm3": {"mean": 4.311, "standard_error": 0.052, "cells": 6}, "youngs_modulus_gpa": {"mean": 116.567, "standard_error": 6.771, "cells": 6}, "refractive_index": {"mean": 2.333, "standard_error": 0.03, "cells": 4}, "static_dielectric_constant": {"mean": 27.181, "standard_error": 0.903, "cells": 4}, "tauc_gap_ev": {"mean": 4.039, "standard_error": 0.09, "cells": 4}, "mean_coordination": {"mean": 5.648, "standard_error": 0.06, "cells": 6}, "mean_bond_length_angstrom": {"mean": 1.961, "standard_error": 0.006, "cells": 6}, "formation_energy_ev_per_atom": {"mean": -3.138, "standard_error": 0.01, "cells": 6}, "reuss_lower_bound_on_youngs_modulus_gpa": 105.034, "neighbours": {"Ga": {"O": {"number": 4.882, "median_distance_angstrom": 1.904}}, "Nb": {"O": {"number": 5.909, "median_distance_angstrom": 1.982}}, "O": {"Ga": {"number": 0.208, "median_distance_angstrom": 1.904}, "Nb": {"number": 0.488, "median_distance_angstrom": 1.982}, "Ti": {"number": 1.84, "median_distance_angstrom": 1.939}, "Zr": {"number": 0.232, "median_distance_angstrom": 2.137}}, "Ti": {"O": {"number": 5.576, "median_distance_angstrom": 1.939}}, "Zr": {"O": {"number": 6.643, "median_distance_angstrom": 2.137}}}, "spectrum": {"note": "Near and below the gap it includes the defect states that so fast a quench leaves.", "photon_energy_ev": [3.0, 3.5, 4.0, 4.5, 5.0, 5.5, 6.0, 6.5, 7.0], "epsilon_2": [0.0, 0.0, 0.056, 0.89, 3.586, 6.123, 6.65, 6.289, 5.781]}, "notes_on_the_results": {"remarks": ["HSE06's highest filled and lowest empty levels at Γ, which may be a defect's, lie 4.15, 4.27, 3.96, 3.73 eV apart in the cells. It puts the six levels on each side of the gap 1.17 eV further apart, on average, than r²SCAN does.", "Tauc's line is fitted to the cells' mean r²SCAN spectrum of independent electrons, raised by that much, where α is 30,000 to 200,000 cm⁻¹. α first reaches 10,000 cm⁻¹ at 4.15 eV and 100,000 cm⁻¹ at 4.65 eV.", "The cells' own indices are 2.334, 2.297, 2.282, 2.415, and those cells' mean density is 4.292 g/cm³."]}, "run_times": ["melt and quench on the learned potential PET-MAD-S 1.6 (with VASP's single points, to correct its pressure), 6 runs (97 to 103 atoms): 7,315 to 8,026 s each on 4 vCPUs (AMD EPYC).", "r²SCAN+rVV10 relaxation in VASP, 6 runs (97 to 103 atoms): 675 to 5,627 s each on 16 vCPUs (AMD EPYC).", "r²SCAN response to a field in VASP, 4 runs (97 to 103 atoms): 2,006 to 3,313 s each on 16 vCPUs (AMD EPYC).", "r²SCAN+rVV10 force constants in VASP, 4 runs (97 to 103 atoms): 1,506 to 2,871 s each on 16 vCPUs (AMD EPYC).", "r²SCAN+rVV10 elastic constants in VASP, 6 runs (97 to 103 atoms): 2,056 to 5,303 s each on 16 vCPUs (AMD EPYC, Intel Xeon).", "HSE06 levels in VASP, 4 runs (97 to 103 atoms): 204 to 342 s each on 16 vCPUs (AMD EPYC).", "r²SCAN optical spectrum in VASP, 4 runs (97 to 103 atoms): 689 to 1,180 s each on 16 vCPUs (AMD EPYC)."]}